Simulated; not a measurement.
{"formula": "Rb3Pr2PmO6", "space_group": "C2/m", "property": "band gap", "method": {"name": "HSE06, without phonons or spin–orbit coupling", "program": "our DFT code", "known_error": "In our tests on crystals other than halides to which it gave 4 to 6 eV, HSE06 missed 14 measured band gaps by 0.4 eV on average, nearly always too narrow, and 28 edges of absorption by as much, either way."}, "notes": ["Real 4f levels can lie within the gap, and absorb light below it.", "Coordinates of k are in the reciprocal axes of the conventional cell.", "The remaining notes are on the crystal's structure and ground state.", "Pr and Pm are calculated as trivalent, with their 4f electrons held in the core, so those moments and levels are left out. Their PAW files are pslibrary's, regenerated with an added f projector that was set by agreement with VASP.", "Pr's filled 4f level can really lie above the anions' bands, and narrow the gap greatly. Pr₂O₃'s measured optical gap is 3.9 eV (quoted by Boust et al., arXiv:2110.00400), while in our test HSE06 gave 5.3 with Pr's 4f shell frozen."], "structure": {"cell": {"a": 6.341, "b": 10.982, "c": 6.896, "beta": 107.84}, "sites": [["Rb", "2a", 0, 0, 0], ["Rb", "4g", 0, 0.334, 0], ["Pr", "4h", 0, 0.1667, 0.5], ["Pm", "2d", 0, 0.5, 0.5], ["O", "4i", 0.2324, 0, 0.683], ["O", "8j", 0.2253, 0.3357, 0.683]], "relaxed_in": "r²SCAN", "starting_structure": "a calculated one from the Alexandria database"}, "values": {"band_gap_eV": 4.82, "gap_type": "indirect", "valence_top_at": "Γ", "conduction_bottom_at": "zone-boundary point k = (0, 1, 0)", "least_direct_gap_eV": 4.86, "least_direct_gap_at": "zone-boundary point k = (0.5, 0.5, −0.5)"}, "ground_state": {"method": "r²SCAN", "program": "our DFT code", "energy_above_hull_meV_per_atom": 1, "band_gap_eV": 3.83, "magnetic_order_without_4f_moments": "none"}, "run_times": {"this_property": ["Our DFT code, HSE06 single point with band energies (12 atoms, 3×3×3 k-mesh, bands at 6 k-points): 1.8 min on 16 vCPUs (Intel Xeon)."]}}